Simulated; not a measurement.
{"reaction": "SbMe3 + NH3 → SbMe2(NH2) + CH4", "what": "Exchange of Me in trimethylantimony with NH3, in the gas", "ligands": {"Me": "methyl", "NH2": "amido"}, "about": "Each species is calculated as one uncharged molecule in vacuum, in its lowest form found, whatever its form in a real solid, liquid or vapour. Molecules are chosen to fill series, and some have never been made.", "series": ["Exchange of Me in MMe3 with NH3, in the gas", "Exchange of X in SbX3 with NH3, in the gas", "Exchange of Me in SbMe3 with a co-reactant, in the gas"], "method": {"program": "The DFT code, in Gaussian basis sets, with all electrons and scalar relativity (X2C).", "structures": "Shapes, conformers and spins were searched with the learned potential OrbMol-v2. The lowest few of each spin were then relaxed in PBE0-D3(BJ), which also gave the harmonic vibrations. That used x2c-TZVPPall on C and H, and the energies' basis on other atoms.", "energies": "Single points on those structures, each with a search for lower electronic states, in x2c-TZVPPall (quadruple zeta from K on) with added diffuse functions, and with no counterpoise correction. Open shells are unrestricted, and so is a singlet where that lowers it. Each species has the spin that is lowest in ωB97M-V, which is the main method. ωB97M(2) is a double hybrid.", "CCSD(T)": "On restricted Hartree–Fock orbitals, in x2c-TZVPPall, plus MP2's change on going to x2c-QZVPPall with added diffuse functions. Hf to Hg instead have cc-pwCVTZ-PP and cc-pwCVQZ-PP, with core potentials. The valence is correlated, with any shells just under it, and the rest is frozen. It isn't extrapolated to a complete basis.", "thermal_terms": "An ideal gas at 1 bar, of rigid rotors with PBE0-D3(BJ)'s unscaled harmonic vibrations. The entropy of modes under about 100 cm⁻¹ is damped by Grimme's formula. Only one conformer counts, so entropies and free energies of floppy molecules are rough. All the methods share these terms, and the spin–orbit shift.", "charges_and_bond_orders": "Intrinsic charges and spin populations come from the DFT code's own form of intrinsic atomic orbitals, and bond orders are Wiberg–Mayer indices in similar orbitals.", "spin_orbit_coupling": "Its shift is that of self-consistent two-component PBE0, in a triple-zeta basis with spin–orbit core potentials on heavy atoms. A light degenerate radical has its first-order lowering instead, and a free F, Cl or Br atom has its hydride's shift plus that lowering (an atom's from the DFT code's built-in PBE atom)."}, "check_against_measurements": "This reaction counts as unchecked, as the check had too few cases like it. On 30 measured exchange enthalpies (nearly all the mean, per ligand, of replacing all of a centre's halides, methyls or hydrides with HF or water), ωB97M-V is off by a mean of 5 kJ/mol (11%), and passes the marks that were set beforehand.", "check_of_the_search": "Of 139 random reactions that were searched again, with 2.5 times the effort and other random starts, 0 of 263 species and 2 of 32 saddles came out over 4 kJ/mol lower. The largest fall in a barrier was 41 kJ/mol (13%). The reaction enthalpies moved by a mean of 0.1 kJ/mol (0.04%). That leaves out 1 whose repeat hadn't ended.", "products_less_reactants": {"enthalpy_at_298_K_kJ_per_mol": {"ωB97M-V": -16.9, "PBE0-D3(BJ)": -13.8, "r²SCAN-D4": -19.4, "ωB97M(2)": -17.5, "CCSD(T)": -15.2}, "agreement": "The 5 values agree on its sign. They span 6 kJ/mol, or 33% of ωB97M-V's.", "its_parts_kJ_per_mol": {"ωB97M-V electronic energy": -15.1, "spin–orbit shift": 0.2, "PBE0-D3(BJ) zero-point energy": -1.6, "heating to 298 K": -0.4}, "PBE0-D3(BJ)_entropy_at_298_K_J_per_mol_K": 5, "ωB97M-V_Gibbs_energy_at_1_bar_kJ_per_mol": {"298 K": -18, "500 K": -20, "700 K": -21}, "D3(BJ)_dispersion's_part_of_PBE0's_value_kJ_per_mol": 1.3}, "barrier": {"path": "One step, in the reactant's spin, in which one molecule of the co-reactant binds to the centre, and passes a hydrogen to the leaving ligand's donor atom. No other mechanism was searched, and one may be faster. Any complex of the two reactants isn't calculated here. Where a Lewis acid meets a base such as NH3 or H2O, the barrier from their complex can be higher by 100 kJ/mol or more.", "search": "It's the lowest found in 16 tries with the learned potential OrbMol-v2, refined in PBE0-D3(BJ). Only the potential's own saddle, which lies close by, was followed downhill to both sides.", "check_against_measurements": "This kind of step is unchecked, as the check had no such case. A check on 9 measured activation energies (of β-hydride elimination from alkyls of B, Al and Ga, and of the decay of SiH4, Si2H6 and GeH4) missed its marks, as only 5 gave a saddle in PBE0. With ωB97M-V added for such saddles, 9 of the same cases give one, and ωB97M-V is off by a mean of 10 kJ/mol (6.3%), and most on Si2H6, whose saddle lies under its products. Its changes between like molecules are 83% off, and too few are clear for a verdict.", "from_the_separate_reactants_to_the_saddle_without_tunnelling": {"enthalpy_at_298_K_kJ_per_mol": {"ωB97M-V": 193.9, "PBE0-D3(BJ)": 180.4, "r²SCAN-D4": 175.4, "ωB97M(2)": 198.9, "CCSD(T)": 199.5}, "agreement": "The 5 values agree on its sign. They span 24 kJ/mol, or 12% of ωB97M-V's.", "its_parts_kJ_per_mol": {"ωB97M-V electronic energy": 204.7, "spin–orbit shift": 0.1, "PBE0-D3(BJ) zero-point energy": -7.1, "heating to 298 K": -3.8}, "PBE0-D3(BJ)_entropy_at_298_K_J_per_mol_K": -136, "ωB97M-V_Gibbs_energy_at_1_bar_kJ_per_mol": {"298 K": 235, "500 K": 262, "700 K": 290}, "D3(BJ)_dispersion's_part_of_PBE0's_value_kJ_per_mol": -9.9}, "saddle_in_PBE0-D3(BJ)": {"imaginary_wavenumber_cm⁻¹": 834, "breaking": [{"bond": "N–H", "length_Å": 1.138, "order": 0.59}, {"bond": "Sb–C", "length_Å": 2.726, "order": 0.3}], "forming": [{"bond": "C–H", "length_Å": 1.631, "order": 0.26}, {"bond": "Sb–N", "length_Å": 2.205, "order": 0.56}], "moving_hydrogen's_intrinsic_charge_e": 0.29, "centre's_intrinsic_charge_e": 0.92, "atoms_Å": "Sb 0.000 0.000 0.000; C -1.768 -1.898 0.838; H -0.963 -2.605 0.612; H -2.567 -2.086 0.111; H -2.148 -2.175 1.832; C 0.856 2.021 0.196; H 0.292 2.741 -0.399; H 1.879 1.992 -0.188; H 0.887 2.360 1.233; C 1.093 -0.653 1.725; H 0.680 -0.178 2.616; H 1.019 -1.732 1.828; H 2.135 -0.348 1.617; N -1.748 0.804 1.078; H -1.963 -0.311 1.154; H -1.561 1.303 1.940; H -2.413 1.329 0.520"}}, "rates": {"method": "Transition-state theory for this one path, with no tunnelling or recrossing, for a free precursor molecule in 100 Pa of the co-reactant. It's capped where the step or its reverse would outrun the collisions of hard spheres 5 Å across. Where the two bind by over about 90 kJ/mol, most of the precursor can be held as their complex, and reacts more slowly than this. It's the forward rate alone, in the high-pressure limit, so a small molecule at a reactor's pressure can be far slower, and a surface far faster. The rates aren't checked against measurements, and an error of 10 kJ/mol changes one 8-fold at 300 °C. The methods share their entropies, whose error can be tenfold too, and isn't in the spread.", "200 °C": {"log10_of_the_rate_per_s": {"ωB97M-V": -18.6, "PBE0-D3(BJ)": -17.1, "r²SCAN-D4": -16.5, "ωB97M(2)": -19.1, "CCSD(T)": -19.2}, "spread_across_methods_in_powers_of_ten": 2.7, "in_ωB97M-V": {"set_by": "the saddle", "ΔH_kJ_per_mol": 195, "log10_of_the_prefactor_of_exp(−ΔH/RT)_per_s": 3.0}}, "300 °C": {"log10_of_the_rate_per_s": {"ωB97M-V": -14.7, "PBE0-D3(BJ)": -13.5, "r²SCAN-D4": -13.1, "ωB97M(2)": -15.2, "CCSD(T)": -15.3}, "spread_across_methods_in_powers_of_ten": 2.2, "in_ωB97M-V": {"set_by": "the saddle", "ΔH_kJ_per_mol": 196, "log10_of_the_prefactor_of_exp(−ΔH/RT)_per_s": 3.1}}, "400 °C": {"log10_of_the_rate_per_s": {"ωB97M-V": -12.0, "PBE0-D3(BJ)": -11.0, "r²SCAN-D4": -10.6, "ωB97M(2)": -12.4, "CCSD(T)": -12.5}, "spread_across_methods_in_powers_of_ten": 1.9, "in_ωB97M-V": {"set_by": "the saddle", "ΔH_kJ_per_mol": 197, "log10_of_the_prefactor_of_exp(−ΔH/RT)_per_s": 3.3}}}, "species": [{"species": "SbMe3", "name": "trimethylantimony", "formula": "C3H9Sb", "spin": "singlet", "starts_relaxed": {"by the learned potential": 16, "by DFT, until clearly higher": 1}, "in_PBE0-D3(BJ)": {"bonds_to_the_centre": [{"ligand": "Me", "count": 3, "distances_Å": {"Sb–C": 2.156}, "bond_order": 0.95, "relaxed_force_constant_N_per_m": 210, "ligand's_intrinsic_charge_e": -0.25}], "angles_degrees": {"C–Sb–C": [95]}, "centre's_charge_e": {"intrinsic": 0.74, "Bader": 1.08}, "dipole_moment_D": 0.66, "highest_filled_level_eV": -6.41, "orbital_gap_eV": 6.23, "zero_point_energy_kJ_per_mol": 284.7, "entropy_at_298_K_J_per_mol_K": 355, "strongest_harmonic_infrared_bands_[cm⁻¹,km/mol]": [[527, 54], [827, 64], [1454, 25], [3056, 45], [3156, 43]], "atoms_Å": "Sb 0.000 0.000 0.000; C -1.309 -0.888 1.465; H -0.750 -1.105 2.375; H -1.729 -1.813 1.069; H -2.125 -0.204 1.695; C 0.855 1.424 1.374; H 0.124 2.201 1.599; H 1.731 1.889 0.924; H 1.144 0.922 2.297; C 1.568 -1.456 0.265; H 1.766 -1.599 1.327; H 1.268 -2.406 -0.179; H 2.476 -1.111 -0.230"}}, {"species": "NH3", "name": "ammonia", "formula": "H3N", "smiles": "N", "spin": "singlet"}, {"species": "SbMe2(NH2)", "name": "amidodimethylantimony", "formula": "C2H8NSb", "spin": "singlet", "starts_relaxed": {"by the learned potential": 24, "by DFT, until clearly higher": 1}, "in_PBE0-D3(BJ)": {"bonds_to_the_centre": [{"ligand": "Me", "count": 1, "distances_Å": {"Sb–C": 2.159}, "bond_order": 0.92, "relaxed_force_constant_N_per_m": 203, "ligand's_intrinsic_charge_e": -0.27}, {"ligand": "Me", "count": 1, "distances_Å": {"Sb–C": 2.147}, "bond_order": 0.93, "relaxed_force_constant_N_per_m": 214, "ligand's_intrinsic_charge_e": -0.25}, {"ligand": "NH2", "count": 1, "distances_Å": {"Sb–N": 2.039}, "bond_order": 0.89, "relaxed_force_constant_N_per_m": 243, "ligand's_intrinsic_charge_e": -0.37}], "angles_degrees": {"C–Sb–C": [93], "C–Sb–N": [93, 99]}, "centre's_charge_e": {"intrinsic": 0.89, "Bader": 1.27}, "dipole_moment_D": 1.22, "highest_filled_level_eV": -6.66, "orbital_gap_eV": 6.29, "zero_point_energy_kJ_per_mol": 256.2, "entropy_at_298_K_J_per_mol_K": 366, "strongest_harmonic_infrared_bands_[cm⁻¹,km/mol]": [[220, 21], [522, 122], [534, 51], [632, 27], [3053, 24]], "atoms_Å": "Sb 0.000 0.000 0.000; C -0.058 1.434 -1.612; H -0.732 2.252 -1.354; H 0.941 1.837 -1.783; H -0.419 0.957 -2.523; C 1.087 1.314 1.305; H 1.957 1.708 0.779; H 1.416 0.761 2.183; H 0.450 2.142 1.619; N 1.670 -1.031 -0.553; H 1.453 -1.880 -1.056; H 2.314 -0.491 -1.117"}}, {"species": "CH4", "name": "methane", "formula": "CH4", "smiles": "C", "spin": "singlet"}], "run_times": ["search over shapes, conformers and spins, with the learned potential OrbMol-v2, 4 runs (4 to 13 atoms): 11 to 61 s each on 4 vCPUs (AMD EPYC).", "PBE0-D3(BJ) relaxations and vibrations, in the DFT code, 4 runs (4 to 13 atoms): 7 to 120 s each on 4 vCPUs (AMD EPYC).", "single points in four functionals, with PBE0's charges and bond orders, in the DFT code, 4 runs (4 to 13 atoms): 14 to 89 s each on 4 vCPUs (AMD EPYC).", "PBE0 single points without and with spin–orbit coupling, in the DFT code, 5 runs (4 to 17 atoms): 3 to 12 s each on 4 vCPUs (AMD EPYC).", "CCSD(T) in a triple-zeta basis, and MP2 in a quadruple-zeta one, in the DFT code, 3 runs (12 to 17 atoms): 32 to 102 s each on 16 vCPUs (AMD EPYC).", "CCSD(T) in a triple-zeta basis, and MP2 in a quadruple-zeta one, in the DFT code, 2 runs (4 to 5 atoms): 3 to 5 s each on 4 vCPUs (AMD EPYC).", "search for the saddle point, with the learned potential OrbMol-v2 (17 atoms): 366 s on 4 vCPUs (AMD EPYC).", "PBE0-D3(BJ) saddle search and vibrations, in the DFT code (17 atoms): 89 s on 8 vCPUs (AMD EPYC).", "single points in four functionals, with PBE0's charges and bond orders, in the DFT code (17 atoms): 84 s on 8 vCPUs (AMD EPYC)."]}